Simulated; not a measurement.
{"formula": "Hf5BN4", "space_group": "I4/m", "property": "electric field gradients and quadrupole couplings", "method": {"name": "r²SCAN", "program": "dft", "known_error": "In our tests on 74 crystals, 83 quadrupole couplings of various elements lay typically 10% from the measured ones, and within 25% four times in five, though small ones can be far off."}, "notes": ["The gradients are for atoms at rest. Vzz is the tensor's principal value of largest size. A coupling is the size of eQVzz/h, for the isotope's tabulated quadrupole moment Q (Stone, IAEA, INDC(NDS)-0833, 2021). A site's number counts its element's sites in the structure's order.", "Spin–orbit coupling is left out, which can move the gradients at and beside Hf. In our tests it moved some heavy elements' by next to nothing, and Bi's in Bi₂Se₃ by over half."], "caution": "Some of these results are doubtful; see the notes after them.", "values": {"sites": {"Hf1": {"Vzz_1e21_V_per_m2": -32.3, "asymmetry": 0.0, "isotope": "177Hf", "quadrupole_coupling_size_MHz": 2634, "highest_NQR_line_MHz": 565}, "Hf2": {"Vzz_1e21_V_per_m2": -14.7, "asymmetry": 0.05, "isotope": "177Hf", "quadrupole_coupling_size_MHz": 1198, "highest_NQR_line_MHz": 257}, "B": {"Vzz_1e21_V_per_m2": 0.41, "asymmetry": 0.0, "Vzz_axis": "along c (towards a neighbouring Hf)", "isotope": "11B", "quadrupole_coupling_size_MHz": 0.404, "highest_NQR_line_MHz": 0.202}, "N": {"Vzz_1e21_V_per_m2": 0.61, "asymmetry": 0.34, "isotope": "14N", "quadrupole_coupling_size_MHz": 0.303, "highest_NQR_line_MHz": 0.253}}}, "structure": {"cell": {"a": 7.263, "c": 4.564}, "sites": [["Hf", "2a", 0, 0, 0], ["Hf", "8h", 0.2006, 0.4024, 0], ["B", "2b", 0, 0, 0.5], ["N", "8h", 0.1017, 0.6976, 0]], "relaxed_in": "r²SCAN", "starting_structure": "a calculated one from the Alexandria database"}, "ground_state": {"method": "r²SCAN", "program": "dft", "energy_above_hull_meV_per_atom": 0, "magnetic_order": "none"}, "notes_on_the_results": {"notes": ["By Löwdin's projections, B's p orbital along the axis of Vzz holds 0.91 electrons, and the two across it 0.98 each on average. These counts move charge from anions to cations, so they compare only between sites with like neighbours, and to about 0.03 electron. In our tests an imbalance of under 0.2 electron followed the gradient poorly.", "At Hf1, Hf2 and N, a coarser mesh of k-points may change the gradient by up to a quarter, or by 0.04 × 10²¹ V/m² where it is small."]}, "run_times": {"this_property": ["r²SCAN single point with electric field gradients, 2 runs (10 atoms): 15 s (2,048 k-points) and 25 s (4,000 k-points) on 16 vCPUs (AMD EPYC).", "r²SCAN single point (10 atoms, 768 k-points): 31 s on 4 vCPUs (AMD EPYC).", "Together these used 13 vCPU-minutes."]}}